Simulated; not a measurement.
{"material": "amorphous Si₆₅Zr₂₀Al₁₅ oxide", "family": "silicate glasses and oxynitrides", "design": {"base": "Si", "second": "Al", "second_percent": 15, "third": "Zr", "third_percent": 20, "fourth": null, "fourth_percent": 0, "nitrogen": 0}, "nominal_atomic_percent": {"Al": 5.13, "O": 65.81, "Si": 22.22, "Zr": 6.84}, "method": "One cell of this glass, which learned potentials quenched from the melt and DFT then relaxed. One cell's values scatter about the glass's. Springs kept the hot anions from pairing. So fast a quench leaves more disorder than a real glass has, and the composition may really crystallise or unmix. VASP then calculated the cells in r²SCAN+rVV10 at one k-point, without spin. A cell counts as relaxed if no force is over 0.15 eV/Å. A learned potential proposes how the ions follow a strain or a field, and directions in which it slides are pinned. That can leave one cell's modulus a fifth too high. The moduli are Voigt's averages, an upper bound. Neighbours are counted within 1.32 times the cation's usual distance to its three nearest anions, and their means are over the cations. The mean bond length averages each kind of bond's median. The formation energy is from the elements' crystals and molecules, whose runs had their own cutoff and k-meshes, with no correction. The electrons' responses are plain r²SCAN's. The spectrum is of independent electrons on a finer mesh, with the empty bands raised by HSE06's shift. Tauc's line is fitted where α is 30,000 to 200,000 per cm, and no gap is given where it ends well below the cells' lowest transitions. The index is at 633 nm, from ε∞ in a finite field, with that spectrum's dispersion.", "check_against_measurements": {"summary": "Against measurements on dense films and bulk glasses of oxides and oxynitrides, this method's mean error, and its root-mean-square error in a change, were: density 1% low and 5% (45 cases); Young's modulus 18% low and 21% (29 cases); index 1% high and 3% (34 cases); dielectric constant κ 3% low and 37% (76 cases); Tauc gap 13% low and 23% (31 cases, and 1 with no value). Over amorphous materials of all sorts, they were 1% high and 2% for 50 bond lengths, and 1% high and 13% for 53 coordination numbers. No formation energy or thermal conductivity was compared.", "properties": {"density": {"bar": "met", "least_change_taken_as_resolved": "12%"}, "Young's modulus": {"bar": "missed, with an error in a change of 21% (23% among films), against a bar of 11% and 64% for predicting no change", "least_change_taken_as_resolved": "26%"}, "refractive index": {"bar": "missed, with an error in a change of 4.1% among films, against a bar of 3.5% and 19% for predicting no change", "least_change_taken_as_resolved": "7%"}, "dielectric constant κ": {"bar": "missed, with an error in a change of 37% (45% among films), against a bar of 15% and 90% for predicting no change", "least_change_taken_as_resolved": "57%"}, "Tauc gap": {"bar": "missed, with an error in a change of 23%, against a bar of 9% and 39% for predicting no change", "least_change_taken_as_resolved": "26%"}, "mean bond length": {"bar": "missed, with an error in a change of 2.7% among films, against a bar of 2% and 22% for predicting no change", "least_change_taken_as_resolved": "4%"}, "mean coordination number": {"bar": "missed, with an error in a change of 13% (15% among films), against a bar of 10% and 69% for predicting no change", "least_change_taken_as_resolved": "17%"}}}, "atoms_in_the_cell": {"Al": 6, "O": 67, "Si": 22, "Zr": 7}, "density_g_per_cm3": 2.907, "youngs_modulus_gpa": 72.503, "mean_coordination": 4.257, "mean_bond_length_angstrom": 1.748, "formation_energy_ev_per_atom": -3.112, "static_dielectric_constant": 6.093, "refractive_index": 1.619, "tauc_gap_ev": 5.658, "bulk_modulus_gpa": 49.781, "shear_modulus_gpa": 28.834, "electronic_dielectric_constant": 2.575, "hse06_gap_between_levels_at_gamma_ev": 4.438, "failures": [], "structure_from_the_learned_potential": {"cubic_cell_side_angstrom": 11.285, "positions_angstrom": {"Al": [[2.626, 9.44, 7.444], [2.111, 1.627, 2.627], [2.663, 4.549, 3.697], [4.591, 6.296, 1.439], [6.071, 5.798, 8.831], [5.834, 10.536, 0.817]], "O": [[10.602, 10.508, 0.972], [6.228, 6.567, 2.028], [1.48, 8.168, 7.294], [0.292, 3.471, 9.281], [5.322, 7.025, 5.071], [6.037, 0.162, 5.971], [9.148, 1.351, 2.205], [0.835, 5.655, 6.945], [5.908, 1.079, 8.521], [9.151, 7.153, 0.571], [0.319, 1.628, 2.401], [2.39, 0.774, 4.097], [0.181, 8.229, 11.114], [8.289, 4.257, 5.394], [3.762, 5.889, 3.234], [3.087, 9.228, 9.132], [9.159, 5.647, 7.513], [5.689, 3.485, 2.738], [2.629, 6.742, 5.374], [1.653, 2.074, 6.287], [0.077, 5.716, 0.857], [3.249, 7.565, 1.128], [1.036, 4.717, 3.191], [2.061, 9.857, 1.992], [7.4, 1.926, 4.203], [9.359, 1.935, 5.946], [9.798, 1.485, 9.085], [6.3, 0.173, 2.358], [2.03, 10.793, 6.531], [4.25, 1.998, 6.639], [6.616, 5.421, 7.205], [2.679, 0.965, 1.163], [0.064, 7.51, 5.227], [2.889, 3.833, 7.882], [10.469, 9.124, 3.352], [1.548, 10.479, 10.86], [0.045, 0.369, 4.948], [9.017, 3.938, 9.563], [5.784, 9.665, 8.913], [2.341, 6.255, 9.777], [3.133, 3.951, 5.218], [1.227, 7.578, 2.864], [3.089, 3.116, 2.604], [7.553, 2.847, 0.355], [10.402, 6.195, 9.742], [6.42, 0.285, 10.751], [6.86, 9.182, 0.696], [8.097, 10.828, 8.806], [4.129, 4.719, 0.857], [10.05, 3.871, 2.278], [6.708, 8.419, 6.841], [5.021, 2.235, 0.708], [4.984, 7.221, 8.516], [7.647, 6.227, 9.682], [10.044, 10.975, 7.149], [6.879, 9.025, 4.286], [10.535, 10.237, 9.622], [4.206, 9.126, 6.745], [10.248, 6.393, 3.132], [5.255, 6.833, 10.971], [5.668, 4.212, 9.506], [6.887, 2.526, 6.701], [4.162, 10.184, 0.437], [10.455, 2.458, 0.103], [3.628, 8.444, 3.576], [7.965, 6.775, 5.332], [8.971, 11.018, 4.577]], "Si": [[9.903, 0.437, 5.75], [6.719, 7.794, 5.335], [5.706, 1.452, 6.895], [5.355, 8.614, 7.71], [11.034, 5.19, 2.377], [1.246, 7.037, 6.226], [1.651, 0.644, 5.517], [9.659, 11.216, 8.71], [4.441, 3.424, 1.692], [7.981, 2.704, 5.521], [6.576, 10.994, 9.243], [3.875, 7.062, 4.41], [9.033, 5.528, 9.123], [2.535, 8.359, 2.37], [10.226, 2.859, 9.833], [0.061, 9.847, 10.968], [11.093, 7.67, 3.662], [7.978, 5.527, 6.383], [2.671, 10.734, 0.725], [10.591, 6.852, 11.253], [2.975, 3.026, 6.497], [10.312, 2.397, 1.687]], "Zr": [[7.139, 7.289, 0.488], [3.541, 7.707, 10.199], [6.137, 2.586, 10.326], [10.487, 11.005, 2.844], [6.929, 10.957, 4.299], [6.988, 2.149, 2.118], [1.455, 4.934, 8.641]]}}, "structure_relaxed_by_dft": {"cubic_cell_side_angstrom": 11.246, "positions_angstrom": {"Al": [[2.56, 9.397, 7.436], [2.129, 1.626, 2.612], [2.673, 4.537, 3.692], [4.585, 6.316, 1.469], [6.067, 5.786, 8.794], [5.831, 10.51, 0.835]], "O": [[10.557, 10.435, 0.931], [6.221, 6.594, 2.067], [1.392, 8.144, 7.283], [0.253, 3.356, 9.158], [5.289, 7.011, 5.075], [6.058, 0.163, 5.974], [9.126, 1.312, 2.176], [0.805, 5.601, 6.913], [5.953, 1.078, 8.488], [9.172, 7.14, 0.548], [0.342, 1.597, 2.369], [2.418, 0.763, 4.079], [0.254, 8.178, 11.039], [8.294, 4.274, 5.35], [3.743, 5.902, 3.235], [3.031, 9.161, 9.116], [9.155, 5.649, 7.479], [5.698, 3.525, 2.715], [2.585, 6.734, 5.375], [1.654, 2.085, 6.246], [0.115, 5.677, 0.861], [3.221, 7.56, 1.146], [1.037, 4.686, 3.207], [2.02, 9.856, 1.984], [7.385, 1.941, 4.181], [9.358, 1.946, 5.908], [9.617, 1.427, 9.078], [6.263, 0.212, 2.341], [2.002, 10.768, 6.534], [4.252, 1.994, 6.644], [6.615, 5.42, 7.172], [2.711, 0.99, 1.142], [0.007, 7.459, 5.211], [2.874, 3.827, 7.877], [10.327, 9.058, 3.329], [1.56, 10.471, 10.807], [0.057, 0.357, 4.912], [8.964, 3.913, 9.513], [5.673, 9.645, 8.894], [2.297, 6.193, 9.777], [3.168, 3.957, 5.214], [1.173, 7.575, 2.856], [3.105, 3.118, 2.598], [7.587, 2.839, 0.346], [10.415, 6.12, 9.701], [6.402, 0.284, 10.723], [6.902, 9.185, 0.738], [8.05, 10.64, 8.802], [4.11, 4.752, 0.864], [10.016, 3.827, 2.253], [6.656, 8.418, 6.831], [5.036, 2.263, 0.68], [4.95, 7.178, 8.495], [7.64, 6.221, 9.648], [9.971, 10.925, 7.107], [6.83, 9.008, 4.26], [10.531, 10.17, 9.547], [4.129, 9.062, 6.717], [10.177, 6.329, 3.114], [5.257, 6.86, 10.975], [5.669, 4.217, 9.492], [6.892, 2.551, 6.675], [4.163, 10.134, 0.461], [10.441, 2.424, 0.074], [3.573, 8.45, 3.595], [7.953, 6.797, 5.314], [8.934, 10.982, 4.547]], "Si": [[9.872, 0.436, 5.708], [6.685, 7.79, 5.323], [5.721, 1.465, 6.876], [5.288, 8.582, 7.69], [11.001, 5.142, 2.375], [1.19, 7.003, 6.215], [1.651, 0.644, 5.49], [9.585, 11.116, 8.671], [4.444, 3.444, 1.672], [7.984, 2.72, 5.489], [6.541, 10.927, 9.223], [3.838, 7.065, 4.425], [9.014, 5.505, 9.085], [2.489, 8.353, 2.378], [10.146, 2.796, 9.77], [0.091, 9.798, 10.898], [10.991, 7.624, 3.648], [7.977, 5.534, 6.344], [2.677, 10.716, 0.715], [10.612, 6.811, 11.201], [2.979, 3.026, 6.486], [10.294, 2.356, 1.657]], "Zr": [[7.15, 7.285, 0.517], [3.51, 7.644, 10.181], [6.172, 2.578, 10.271], [10.448, 10.93, 2.806], [6.895, 10.935, 4.266], [6.992, 2.173, 2.108], [1.396, 4.885, 8.622]]}}, "run_times": ["melt and quench on the learned potential PET-MAD-S 1.6 (with VASP's single points, to correct its pressure), 6 runs (99 to 102 atoms): 3,704 to 4,798 s each on 4 vCPUs (AMD EPYC, Intel Xeon).", "r²SCAN+rVV10 relaxation in VASP, 6 runs (99 to 102 atoms): 413 to 755 s each on 16 vCPUs (AMD EPYC, Intel Xeon).", "r²SCAN response to a field in VASP, 4 runs (100 to 102 atoms): 1,887 to 3,103 s each on 16 vCPUs (AMD EPYC).", "r²SCAN+rVV10 force constants in VASP, 4 runs (100 to 102 atoms): 625 to 980 s each on 16 vCPUs (AMD EPYC, Intel Xeon).", "r²SCAN+rVV10 elastic constants in VASP, 3 runs (99 to 102 atoms): 848 to 1,221 s each on 16 vCPUs (AMD EPYC).", "HSE06 levels in VASP, 4 runs (100 to 102 atoms): 187 to 243 s each on 16 vCPUs (AMD EPYC).", "r²SCAN optical spectrum in VASP, 4 runs (100 to 102 atoms): 669 to 919 s each on 16 vCPUs (AMD EPYC).", "r²SCAN response to a field in VASP (again, by damped steps, as the Born charges had missed their sum rule), 2 runs (100 atoms): 1,781 to 2,080 s each on 16 vCPUs (AMD EPYC).", "r²SCAN+rVV10 elastic constants in VASP, with no result, 3 runs: 1,124 to 1,208 s each on 16 vCPUs (AMD EPYC)."]}